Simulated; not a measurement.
{"formula": "Mg2TaIr3", "space_group": "Cmmm", "property": "orbital make-up of the electronic states", "method": {"name": "r²SCAN, with Löwdin's projections of the states", "program": "our DFT code", "known_error": "In our tests on 61 crystals, our DFT code and VASP agreed within 0.05 eV on a centre and 1 point on a share nine times in ten, but another choice of orbitals often changes a share by 10 to 60% of itself, and typically moves a centre by 0.1 eV, or by 0.3 for an early metal's d and 0.7 for a metal's p."}, "notes": ["Our DFT code projects the states on free atoms' orbitals, made orthogonal by Löwdin's method, and our own script averages over energy, so counts and shares are approximate.", "A shell's centre is the mean energy of the middle 80% of its filled states, over all its element's atoms, and its marks are the means around their 10% and 90% points. Its count includes its share of the bonds, so a formally empty shell has one too.", "Energies are from the Fermi level, and states are counted down to −12 eV, or −17 for Ta 5d. A shell may have gaps between its marks, so its centre is a mean and needn't be a level. Weight in a distant band can pull a mark far out, and the centre too.", "Densities of states are of both spins, and are converged to about 5%, except beside narrow peaks and in dips. Those at the Fermi level are averaged over about 0.1 eV, so beside a steep edge they take in its tail.", "The rest of the states lies in shells that aren't named, such as most elements' outer s, or in no orbital, as between the atoms. Most metals' empty p shells aren't projected on, so their neighbours' counts and shares take in part of that weight.", "These states are calculated without spin–orbit coupling, which would split Ir 5d and Ta 5d."], "structure": {"cell": {"a": 4.432, "b": 13.288, "c": 6.209}, "sites": [["Mg", "2a", 0, 0, 0], ["Mg", "2d", 0, 0, 0.5], ["Mg", "4i", 0, 0.333, 0], ["Ta", "4j", 0, 0.339, 0.5], ["Ir", "4l", 0, 0.5, 0.2514], ["Ir", "8n", 0, 0.1695, 0.2578]], "relaxed_in": "r²SCAN", "starting_structure": "a calculated one from the Alexandria database"}, "values": {"filled_shells": {"Ta 5d": {"electrons_per_atom": 3.9, "centre_eV": -4.35, "lower_mark_eV": -6.2, "upper_mark_eV": -1.7}, "Ir 5d": {"electrons_per_atom": 8.3, "centre_eV": -3.5, "lower_mark_eV": -5.5, "upper_mark_eV": -1.8}}, "states_at_the_fermi_level_per_eV_per_atom": 0.17, "mean_states_per_eV_per_atom_in_ranges_from_the_fermi_level": {"−1.5 to 0 eV": 0.25, "−0.3 to 0 eV": 0.11, "0 to 0.3 eV": 0.29, "0 to 1.5 eV": 0.66}, "shares_at_the_fermi_level_percent": {"Ir 5d": 71, "Ta 5d": 13, "the rest": 15}, "states_at_the_fermi_level_per_eV_per_atom_of_its_element": {"Ta 5d": 0.13, "Ir 5d": 0.24}}, "ground_state": {"method": "r²SCAN", "program": "our DFT code", "energy_above_hull_meV_per_atom": 0, "magnetic_order": "none"}, "notes_on_the_results": {"notes": ["Within 1.5 eV of the Fermi level the density of states, per eV and atom and averaged over about 0.1 eV, is highest (0.88) at +1.15 eV. Within 1.5 eV of the Fermi level it is lowest (0.11) at −0.15 eV."]}, "run_times": {"this_property": ["Our DFT code, r²SCAN single point with density of states (12 atoms, 486 k-points, 2,816-point k-mesh for the density of states): 49 s on 16 vCPUs (AMD EPYC)."]}}